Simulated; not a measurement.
{"formula": "Tl2GeSe2S", "space_group": "C2/m", "property": "spin–orbit splittings at the band edges", "method": {"name": "r²SCAN with spin–orbit coupling", "program": "dft", "known_error": "In our tests on 11 semiconductors with no atom heavier than tellurium, r²SCAN's split-off energies were typically 5% under the measured ones (in Carrier and Wei, arXiv:cond-mat/0403409), while its gaps are usually too narrow, and its spin splittings have had only one test against measurement (Sakano et al., arXiv:1205.3005)."}, "notes": ["The bands, and so the gap, were made self-consistent with spin–orbit coupling, with no atom moved.", "The crystal has an inversion, which with time reversal keeps every level twofold, so no band's spins are split.", "Coordinates of k are in the reciprocal axes of the conventional cell.", "The remaining notes are on the crystal's structure and ground state.", "The gap in r²SCAN+rVV10 is typically 20 to 30% too narrow, by our tests."], "structure": {"cell": {"a": 12.69, "b": 6.692, "c": 9.441, "beta": 122.26}, "sites": [["Tl", "4i", 0.11, 0, 0.3883], ["Tl", "4i", 0.2902, 0, 0.1637], ["Ge", "4i", 0.3886, 0, 0.8196], ["Se", "4i", 0.1855, 0, 0.7598], ["Se", "4i", 0.4092, 0, 0.5907], ["S", "4g", 0, 0.2483, 0]], "relaxed_in": "r²SCAN+rVV10", "starting_structure": "a calculated one from the Open Quantum Materials Database"}, "values": {"r²SCAN_gap_without_the_coupling_eV": 1.43, "r²SCAN_gap_with_the_coupling_eV": 1.35, "valence_top_at": "near k = (0.27, 0.54, −0.06)", "conduction_bottom_at": "near k = (0.08, 0, 0)", "valence_spin_splitting_meV": 0, "valence_spin_splitting_coefficient_α_eV_Å": 0, "conduction_spin_splitting_meV": 0, "conduction_spin_splitting_coefficient_α_eV_Å": 0}, "ground_state": {"method": "r²SCAN+rVV10", "program": "dft", "energy_above_hull_meV_per_atom": 0, "magnetic_order": "none"}, "notes_on_the_results": {"notes": ["Without the coupling, neither edge is a threefold level that lies clear of the other bands, so no split-off energy is given."]}, "run_times": {"this_property": ["r²SCAN single point, 2 runs (12 atoms): 15 s (30 k-points) and 41 s (120 k-points) on 4 vCPUs (Intel Xeon).", "r²SCAN single point with band energies, 2 runs (12 atoms, 30 k-points): 10 s (bands at 76 k-points) and 10 s (bands at 59 k-points) on 16 vCPUs (Intel Xeon).", "r²SCAN single point with band energies (12 atoms, 30 k-points, bands at 37 k-points): 32 s on 4 vCPUs (Intel Xeon).", "r²SCAN+SOC single point with band energies (12 atoms, 30 k-points, with a search for the band edges over many further k-points): 16 s on 16 vCPUs (AMD EPYC).", "Together these used 15 vCPU-minutes."]}}